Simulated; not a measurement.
{"formula": "CuFeCrO4", "space_group": "P4_122", "property": "effective masses", "method": {"name": "r²SCAN+U without spin–orbit coupling or phonons, as the bare bands' conductivity masses, averaged over each edge's carriers at 300 K", "program": "The DFT code and BoltzTraP2 26.3.1"}, "notes": ["A carrier's mass is the harmonic mean over directions.", "The distance to the next band is the least at one k-point, among the states within 0.1 eV of the edge.", "A density-of-states mass is that of one band with both spins which would hold as many carriers.", "The moments are held in their order, which a real crystal may have lost at 300 K. Another order, even of nearly the same energy, can halve or double a heavy mass.", "These masses can depend strongly on the U, and with the same U two codes differed by a quarter in one of our tests. Real carriers in such a crystal may hop as small polarons, which are left out.", "Coordinates of k are in the reciprocal axes of the conventional cell.", "The remaining notes are on the crystal's structure and ground state.", "r²SCAN binds monovalent Cu in oxides too weakly against divalent Cu and the metal, by about 0.1 eV for each Cu atom in our test against measurement. So it makes Cu₂O unstable against CuO and Cu, though the real one is stable.", "r²SCAN+U can choose the wrong magnetic order, or give one to a crystal that really has none."], "caution": "Some of these results are doubtful; see the notes after them.", "structure": {"cell": {"a": 6.07, "c": 7.886}, "sites": [["Cu", "4c", 0.2553, 0.2553, 0.375], ["Fe", "4a", 0, 0.2488, 0], ["Cr", "4b", 0.5, 0.2526, 0], ["O", "8d", 0.0331, 0.2548, 0.7467], ["O", "8d", 0.2546, 0.4679, -0.0001]], "relaxed_in": "r²SCAN+U (U = 2.5 eV on Fe and 1 eV on Cr)", "starting_structure": "a calculated one from the Open Quantum Materials Database"}, "values": {"electron_mass_mₑ": 4.5, "electron_masses_by_direction_mₑ": {"in the ab plane": 6.3, "along c": 2.8}, "electron_density_of_states_mass_mₑ": 7.5, "effective_density_of_conduction_states_at_300_K_per_cm3": 5.1e+20, "conduction_bottom_at": "near k = (0.5, 0, 0.42)", "distance_to_the_next_conduction_band_of_its_spin_eV": 0.0, "distance_to_the_conduction_bottom_of_the_other_spin_eV": 0.79, "hole_mass_mₑ": 5.7, "hole_masses_by_direction_mₑ": {"in the ab plane": 6.6, "along c": 4.5}, "hole_density_of_states_mass_mₑ": 3.0, "effective_density_of_valence_states_at_300_K_per_cm3": 1.3e+20, "valence_top_at": "Γ", "distance_to_the_next_valence_band_of_its_spin_eV": 0.0, "distance_to_the_valence_top_of_the_other_spin_eV": 0.62}, "ground_state": {"method": "r²SCAN+U", "program": "dft", "energy_above_hull_meV_per_atom": 59, "magnetic_order": "ferrimagnetic"}, "notes_on_the_results": {"notes": ["HSE06 puts the conduction bottom near k = (0, 0, 0.14), so the electrons' masses may differ from these.", "HSE06 puts the valence top near k = (0, 0, 0.14), so the holes' masses may differ from these.", "The gap of these bands, 0.25 eV, is well under HSE06's, 2.24, but HSE06 can overstate the gaps of such compounds, so either may be the nearer.", "The real crystal may be a metal, without these band edges.", "The remaining notes are on the crystal's structure and ground state.", "The crystal has moments on Cu, which has no U, and in our tests on such compounds so narrow a gap in r²SCAN+U was typically a seventh of HSE06's."], "on_the_method": {"known_error": "We have no test on magnets or on bands as narrow as its electrons' and holes', whose masses depend strongly on the functional and the U, and whose real carriers often hop as small polarons."}}, "run_times": {"this_property": ["r²SCAN+U single point with band energies, 8 runs (28 atoms, 144 k-points, spin-polarised): from 21 s (bands at 1 k-point) to 2.5 min (bands at 160 k-points) on 16 vCPUs (AMD EPYC), summing to 13 min.", "BoltzTraP2, band interpolation and Boltzmann transport (28 atoms, 12 bands, 345 irreducible k-points): 7 s on 4 vCPUs (AMD EPYC).", "Together these used 3.6 vCPU-hours."]}}